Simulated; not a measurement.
{"film": "amorphous TeO₂", "guest": "Ti", "method": "Plane-wave PAW DFT in our DFT code, at Γ, in fixed periodic cells with one added atom of the guest. Many starts were proposed by a learned potential, and r²SCAN found every structure here, with a cutoff of 330 eV, coarse grids and a held total spin. Energies are single points at those structures, with a free spin and the program's search for lower electronic states, in r²SCAN, r²SCAN+rVV10 and PBEsol at 570 eV, and in HSE06 and DD-PBE0 at 510 eV. (The cutoffs are smooth, and the program's warnings quote their upper ends, 10% higher.) Another method may prefer another site, spin or path than r²SCAN's. DD-PBE0 is PBE0 with 1/ε∞ of exact exchange, here 0.22. A full shell with a wide gap was tested for a magnetic state only in r²SCAN. There is no spin–orbit coupling, and no thermal or zero-point term. A cell's highest filled and lowest empty Kohn–Sham levels are given where they lie at the guest, shifted for its images, which can put them outside the gap.", "cells": "The film is modelled by 6 periodic cells, with no surface, which were chosen from 8 for a low energy and a wide gap. First the learned potential PET-MAD-S 1.6 quenched them from the melt at a median rate of about 50 K/ps, with springs to keep hot anions from pairing. r²SCAN, in an earlier build of our DFT code, then aged each by keeping whichever of over 100 local disturbances lowered it, and r²SCAN+rVV10 relaxed it to zero stress. This record uses 2 of them.", "check_against_measurements": "We found no measured energy of solution or charge level to check these against. Ten ions' bonds in silica, two silicate glasses and As₂Se₃ were a mean of 3.7% from those in X-ray absorption, and mostly too long, which missed our mark of 3%. The measured ions have compensating charges nearby, which these lack, and six are in a glass of another composition.", "known_errors": "Cells scatter by a median 0.14 eV, and in 10 trials another seed's first search moved the stablest energy by a mean of 0.15 eV (each about 6% of a typical one), and at worst by 0.65 eV. In cells four times as large, 9 energies at charge +1 moved by a mean of 0.02 eV (about 1%), 16 at +2 by 0.10 eV (2%), and 10 at higher charges by 0.25 eV (5%), and at worst by 0.53 eV. About a tenth of charged sites have a potential that is centred away from the guest, and can be further off. VASP's r²SCAN, at the same structures, differed from 21 energies of solution by a mean of 0.04 eV (1.5%). A search twice as hard found a site over 0.1 eV lower for 16 of 81 charges, and ended that much higher for 3. Real films have rarer and deeper sites, and other defects, than a few small cells do, and their density may differ.", "film_alone": {"atoms_in_a_cell": {"O": 68, "Te": 34}, "density_g_per_cm3": 5.61, "r²SCAN_permittivity_at_Γ_as_a_median_of_three_cells": {"static": 24.56, "optical": 4.49}, "gap_at_Γ_eV": {"r²SCAN": 3.12, "r²SCAN+rVV10": 3.09, "PBEsol": 2.74, "HSE06": 3.91, "DD-PBE0": 4.42}}, "definitions": "An energy of solution is that of moving one atom from its own crystal (hcp Ti, relaxed in each semilocal method on a dense mesh), or from the vacuum, to the lowest site found in a cell. Any electrons go to or from the middle of that method's gap. A real contact sets another Fermi level, and each eV higher adds the charge × 1 eV, so a negative energy needn't mean that the metal dissolves. A charge is the whole cell's, and needn't be the guest's oxidation state. Its images are corrected by Kumagai and Oba's scheme. Charges from 0 to +4 were tried. A learned potential relaxed over 100 starts in a cell, in its voids and its bonds, and at each charge r²SCAN relaxed the lowest few and some others. In cell 1 r²SCAN also started from low sites found there for Mo and W. In cell 2 r²SCAN also started from low sites found there for W and Mo. The guest replaces no atom, so a slow reaction with the film could end lower. A charge has values only if r²SCAN leaves no loose electron, hole or spin in the film in at least half of the cells, though the film's own bonds may take up or give a pair of electrons. A level under 0 or over the gap lies in a band. Two of the film's atoms count as bonded up to 0.33 Å over their covalent radii's sum, unless both are Si, Ge, B or P and they share two or more N, O or C neighbours. A bond is listed as broken or made only if their distance also changes by over 0.5 Å, and a metal's contacts with metals, Si or Ge aren't listed.", "stablest_charge_at_mid-gap": {"r²SCAN": "0", "r²SCAN+rVV10": "0", "PBEsol": "+4", "HSE06": "+4", "DD-PBE0": "+4"}, "its_mean_energy_of_solution_eV": {"from_its_crystal": {"r²SCAN": -5.45, "r²SCAN+rVV10": -5.6}, "from_the_free_atom": {"r²SCAN": -10.09, "r²SCAN+rVV10": -10.48, "PBEsol": -10.92, "HSE06": -9.73, "DD-PBE0": -9.75}}, "references'_moments_μB": {"the_free_atom": {"r²SCAN": 4.0, "r²SCAN+rVV10": 4.0, "PBEsol": 4.0, "HSE06": 2.0, "DD-PBE0": 2.0}}, "mean_charge_levels_over_the_valence_edge_eV": {"r²SCAN": {"+4/0": 1.49}, "r²SCAN+rVV10": {"+4/0": 1.48}, "PBEsol": {"+4/0": 1.37}, "HSE06": {"+4/0": 2.04}, "DD-PBE0": {"+4/0": 2.28}}, "methods_agree_on": {"the_stablest_charge": false, "the_sign_from_its_crystal": true, "the_sign_from_the_free_atom": true}, "by_charge": {"0": {"mean_from_its_crystal_eV": {"r²SCAN": -5.45, "r²SCAN+rVV10": -5.6, "PBEsol": -5.08}, "mean_from_the_free_atom_eV": {"r²SCAN": -10.09, "r²SCAN+rVV10": -10.48, "PBEsol": -10.9, "HSE06": -9.37, "DD-PBE0": -9.46}, "r²SCAN_lowest_sites": {"cell 1": {"from_its_crystal_eV": -5.51, "film's_bonds_changed": {"broken": {"Te–O": 10}, "made": {"Te–O": 4, "Te–Te": 1}}, "neighbours_Å": "O 1.80, O 1.91, O 1.92, O 1.96, O 2.02, O 2.18", "guest's_Bader_charge_e": 2.36, "cell's_moment_μB": 0, "atoms_within_3.6_Å_of_the_guest_xyz": "O 0.70 -1.44 0.82; O -0.63 0.89 1.57; O -1.69 -0.76 -0.49; O 0.86 -0.24 -1.74; O 1.70 1.07 0.21; O -0.75 1.82 -0.93; Te 2.49 0.77 -1.70; Te -1.47 2.56 1.71; Te -3.34 -0.93 0.42; Te 0.55 -2.39 2.59"}, "cell 2": {"from_its_crystal_eV": -5.38, "film's_bonds_changed": {"broken": {"Te–O": 7}, "made": {"Te–O": 5, "Te–Te": 1}}, "neighbours_Å": "O 1.77, O 1.89, O 1.90, O 2.05, O 2.08", "guest's_Bader_charge_e": 2.26, "cell's_moment_μB": 0, "lowest_empty_level": {"over_the_film's_valence_edge_eV": 3.04, "share_on_the_guest": 0.46}, "atoms_within_3.6_Å_of_the_guest_xyz": "O -0.04 0.20 -1.75; O -0.24 -1.85 0.31; O -1.83 0.45 0.27; O 0.61 1.84 0.69; O 1.97 -0.58 -0.38; Te 1.97 -0.54 -2.28; Te 1.06 0.82 2.81; Te 0.12 -2.82 1.90; O -1.48 -1.72 2.63; O 0.87 -2.06 -2.73; Te -0.44 2.78 -2.16"}}}, "+2": {"mean_from_its_crystal_eV": {"r²SCAN": -5.22, "r²SCAN+rVV10": -5.38, "PBEsol": -5.02}, "mean_from_the_free_atom_eV": {"r²SCAN": -9.86, "r²SCAN+rVV10": -10.25, "PBEsol": -10.85, "HSE06": -9.51, "DD-PBE0": -9.58}, "r²SCAN_lowest_sites": {"cell 1": {"from_its_crystal_eV": -5.02, "charge_correction_in_that_eV": 0.18, "film's_bonds_changed": {"broken": {"Te–O": 8}, "made": {"Te–O": 6}}, "neighbours_Å": "O 1.80, O 1.83, O 1.88, O 1.89, O 2.16", "guest's_Bader_charge_e": 2.28, "cell's_moment_μB": 0, "atoms_within_3.6_Å_of_the_guest_xyz": "O -0.20 0.86 1.57; O 1.76 -0.38 0.28; O 0.14 1.17 -1.47; O -0.49 -1.83 -0.05; O -2.07 0.57 -0.28; O 0.42 -1.55 2.67; Te -0.75 -0.15 3.11; O -2.23 -0.97 2.15; Te 0.47 -3.01 1.16; Te -1.35 2.33 -1.87; Te 2.91 1.45 -1.16; Te -3.36 0.12 0.99; O 2.42 1.44 2.23"}, "cell 2": {"from_its_crystal_eV": -5.41, "charge_correction_in_that_eV": 0.21, "film's_bonds_changed": {"broken": {"Te–O": 5}, "made": {"Te–O": 1}}, "neighbours_Å": "O 1.74, O 1.87, O 1.97, O 1.97, O 2.00", "guest's_Bader_charge_e": 2.26, "cell's_moment_μB": 0, "atoms_within_3.6_Å_of_the_guest_xyz": "O -0.61 -0.78 1.43; O 1.69 0.74 0.28; O 0.78 -1.51 -0.99; O -0.81 1.80 0.07; O -1.32 -0.09 -1.50; Te 3.02 -0.62 0.75; Te -1.72 1.63 -2.25; Te -0.05 -1.94 -2.64"}}}, "+4": {"mean_from_its_crystal_eV": {"r²SCAN+rVV10": -5.35}, "mean_from_the_free_atom_eV": {"r²SCAN": -9.81, "r²SCAN+rVV10": -10.23, "PBEsol": -10.92, "HSE06": -9.73, "DD-PBE0": -9.75}, "r²SCAN_lowest_sites": {"cell 1": {"charge_correction_in_that_eV": 0.84, "film's_bonds_changed": {"broken": {"Te–O": 7}, "made": {"Te–O": 3}}, "neighbours_Å": "O 1.87, O 1.89, O 1.89, O 1.97, O 2.05, O 2.17", "guest's_Bader_charge_e": 2.34, "cell's_moment_μB": 0, "lowest_empty_level": {"over_the_film's_valence_edge_eV": 2.43, "share_on_the_guest": 0.4}, "atoms_within_3.6_Å_of_the_guest_xyz": "O 0.04 -1.47 -1.15; O 1.80 -0.10 0.54; O -0.74 -0.76 1.56; O -0.57 1.82 0.49; O 0.64 0.93 -1.72; O -1.86 0.36 -1.06; Te 0.36 -0.44 -3.01; Te -1.78 2.43 -0.87; Te 0.55 -3.14 0.49; Te -1.72 0.27 2.82; O -3.11 0.08 1.40; Te 2.49 2.31 -0.78"}, "cell 2": {"from_its_crystal_eV": -5.59, "charge_correction_in_that_eV": 0.56, "film's_bonds_changed": {"broken": {"Te–O": 14}, "made": {"Te–O": 14, "Te–Te": 1}}, "neighbours_Å": "O 1.83, O 1.88, O 1.91, O 1.94, O 2.09, O 2.15", "guest's_Bader_charge_e": 2.38, "cell's_moment_μB": 0, "atoms_within_3.6_Å_of_the_guest_xyz": "O 0.93 -0.44 1.51; O 1.45 0.44 -1.12; O -0.29 -1.86 -0.36; O -1.67 0.34 0.92; O 0.09 2.06 0.35; O -1.07 0.28 -1.85; Te -1.75 2.09 1.68; Te -1.65 -2.34 -1.55; Te 1.75 2.97 0.25; Te 2.94 -0.19 -2.01"}}}}, "charges_with_no_value": {"+1": "In r²SCAN much of the spin lies in the film, away from the guest, in most or all of the cells.", "+3": "In r²SCAN much of the spin lies in the film, away from the guest, in most or all of the cells."}, "doubts": ["Some of these results are doubtful; see the notes after them."], "notes_on_the_results": {"doubts": ["No lower charge than the stablest was tried."]}, "run_times": ["the guest's starting places, by geometry alone, 2 runs: 4 to 5 s each on 4 vCPUs (AMD EPYC 9755).", "relaxations with a learned potential, and not DFT, 20 runs (103 atoms): 7 to 27 s each on one shared H100.", "relaxations at each charge, in r²SCAN at the searches' cutoff, in our DFT code, 2 runs (103 atoms): 106 to 159 s each on one H100.", "relaxations at each charge, in r²SCAN at the searches' cutoff, in our DFT code, 9 runs (103 atoms): 347 to 2,188 s each on 4 vCPUs (AMD EPYC 9755).", "relaxations of the film with the guest taken out, in r²SCAN at the searches' cutoff, in our DFT code, 4 runs (102 atoms): 534 to 1,446 s each on 4 vCPUs (AMD EPYC 9755).", "single points in r²SCAN, with the search for lower states, in our DFT code, 4 runs (102 atoms): 144 to 213 s each on 8 vCPUs (AMD EPYC 9755, AMD EPYC 9845).", "single points in r²SCAN, then r²SCAN+rVV10, then PBEsol, with the search for lower states, in our DFT code, 8 runs (102 to 103 atoms): 82 to 314 s each on 8 vCPUs (AMD EPYC, AMD EPYC 9755).", "single points in HSE06, then DD-PBE0, with the search for lower states, in our DFT code, 2 runs (102 atoms): 13 to 18 s each on one H200.", "single points in HSE06, then DD-PBE0, with the search for lower states, in our DFT code, 6 runs (103 atoms): 15 to 30 s each on one H100.", "the free atom in r²SCAN, in our DFT code (1 atoms): 245 s on 8 vCPUs (AMD EPYC).", "the free atom in r²SCAN+rVV10, in our DFT code (1 atoms): 95 s on 8 vCPUs (AMD EPYC).", "the free atom in PBEsol, in our DFT code (1 atoms): 60 s on 8 vCPUs (AMD EPYC).", "the free atom in HSE06, in our DFT code (1 atoms): 80 s on 8 vCPUs (AMD EPYC).", "the free atom in DD-PBE0, in our DFT code (1 atoms): 108 s on 8 vCPUs (AMD EPYC 9755).", "the guest's own crystal, relaxed in r²SCAN, in our DFT code (2 atoms): 14 s on 8 vCPUs (AMD EPYC).", "the guest's own crystal, relaxed in r²SCAN+rVV10, in our DFT code (2 atoms): 18 s on 8 vCPUs (AMD EPYC).", "the guest's own crystal, relaxed in PBEsol, in our DFT code (2 atoms): 10 s on 8 vCPUs (AMD EPYC)."]}